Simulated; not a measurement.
{"formula": "Ca6SnO8", "space_group": "Fm-3m", "property": "lattice thermal conductivity", "of": {"temperature_K": 300}, "method": {"name": "the phonons' Boltzmann equation with three-phonon, four-phonon and isotope scattering, and wave-like tunnelling between branches, on forces from r²SCAN", "program": "The DFT code, phono3py 4.13 and FourPhonon 1.3, with our own scripts for the force constants", "known_error": "In our test of r²SCAN near 300 K on 44 crystals that are bonded in three dimensions, it lay typically 13% above single crystals' measured values and 50% above polycrystals', and one in ten was off by a factor of 2."}, "notes": ["The crystal is taken as perfectly ordered, and any mixing of its elements on one kind of site, as in a solid solution, would usually lower the conductivity, and greatly if their masses differ widely.", "The conductivity is a mean over directions, for the perfect lattice as it is at 0 K, whether or not that survives to this temperature.", "The force constants were fitted to the forces in 42 randomly displaced supercells, with Born charges found by perturbation theory with r²SCAN.", "The strongest bonds set the cubic forces' share, which says little of a loosely held atom.", "The carriers' medians are weighted by the heat that each mode carries, and that of the free path needn't be the product of the other two. These medians follow whichever modes still carry the heat, so more scattering can raise them.", "Branches are counted from the lowest at each wavevector.", "The phonons' mesh has 729 wavevectors, and a listed mode's share of the heat is that of all its equivalent wavevectors together. The modes nearest Γ also stand for the longer waves that the mesh misses, so their shares, and those of the lowest frequencies, depend on the mesh.", "Tunnelling between branches is in the conductivity, and is left out of the shares of the heat and of the medians.", "The grains' walls are taken to scatter every phonon.", "An element's sites are numbered in the order in which the structure lists them.", "Wavevectors q are in the reciprocal axes of the conventional cell.", "The values leave out spin–orbit coupling.", "The remaining notes are on the crystal's structure and ground state.", "The gap in r²SCAN is typically 20 to 30% too narrow, by our tests."], "structure": {"cell": {"a": 9.521}, "sites": [["Ca", "24d", 0, 0.25, 0.25], ["Sn", "4a", 0, 0, 0], ["O", "8c", 0.25, 0.25, 0.25], ["O", "24e", 0.2208, 0, 0]], "relaxed_in": "r²SCAN", "starting_structure": "a calculated one, made by putting other elements into a structure from the Materials Project or the Crystallography Open Database and relaxing it with the learned potential PET-OMat"}, "values": {"conductivity_W_per_m_K": 8.6, "isotopically_pure_conductivity_W_per_m_K": 8.7, "conductivity_in_100_nm_grains_W_per_m_K": 5.1, "frequency_below_which_heat_is_carried_in_100_nm_grains_cm-1": {"50%": 103, "90%": 269}, "percent_of_heat_by_the_lowest_three_branches_in_100_nm_grains": 69, "lattice_thermal_diffusivity_mm2_per_s": 3.6, "isochoric_heat_capacity_MJ_per_m3_K": 2.37, "heat_carriers": {"median_free_path_nm": 57, "median_speed_km_per_s": 4.0, "median_lifetime_ps": 13, "percent_of_heat_capacity_that_carries_half_the_heat": 0.63}, "frequency_below_which_heat_is_carried_cm-1": {"50%": 73, "90%": 225}, "percent_of_heat_by_frequency_cm-1": {"0 to 50": 34, "50 to 100": 33, "100 to 150": 16, "150 to 200": 4, "200 to 250": 4, "250 to 300": 3, "over 300": 5}, "percent_of_heat_by_branch": {"1": 25, "2": 31, "3": 26, "4": 1, "5": 1, "6": 1, "7 to 45": 15}, "modes_that_carry_the_most_heat": [{"branch": 3, "at": "q = (1/9, 1/9, 1/9)", "equivalent_wavevectors": 8, "frequency_cm-1": 49, "speed_km_per_s": 7.2, "lifetime_ps": 47, "percent_of_heat": 11.2}, {"branch": 1, "at": "q = (2/9, 0, 0)", "equivalent_wavevectors": 6, "frequency_cm-1": 33, "speed_km_per_s": 4.1, "lifetime_ps": 93, "percent_of_heat": 5.2}, {"branch": 2, "at": "q = (2/9, 0, 0)", "equivalent_wavevectors": 6, "frequency_cm-1": 33, "speed_km_per_s": 4.1, "lifetime_ps": 93, "percent_of_heat": 5.2}, {"branch": 1, "at": "q = (2/9, 2/9, 0)", "equivalent_wavevectors": 12, "frequency_cm-1": 47, "speed_km_per_s": 4.2, "lifetime_ps": 49, "percent_of_heat": 4.8}, {"branch": 1, "at": "q = (1/9, 1/9, 1/9)", "equivalent_wavevectors": 8, "frequency_cm-1": 29, "speed_km_per_s": 4.2, "lifetime_ps": 43, "percent_of_heat": 3.6}, {"branch": 2, "at": "q = (1/9, 1/9, 1/9)", "equivalent_wavevectors": 8, "frequency_cm-1": 29, "speed_km_per_s": 4.2, "lifetime_ps": 43, "percent_of_heat": 3.6}, {"branch": 2, "at": "q = (4/9, 2/9, 0)", "equivalent_wavevectors": 24, "frequency_cm-1": 73, "speed_km_per_s": 4.0, "lifetime_ps": 22, "percent_of_heat": 3.0}, {"branch": 3, "at": "q = (2/9, 2/9, 0)", "equivalent_wavevectors": 12, "frequency_cm-1": 78, "speed_km_per_s": 6.6, "lifetime_ps": 13, "percent_of_heat": 2.9}], "heat_capacity_weighted_anharmonic_linewidth_percent_of_frequency": 1.7, "cubic_forces_at_classical_thermal_displacements_percent_of_harmonic": 17, "four_phonon_percent_of_heat_carrying_phonons_scattering": 4, "tunnelling_percent_of_conductivity": 4}, "ground_state": {"method": "r²SCAN", "program": "dft", "energy_above_hull_meV_per_atom": 14, "magnetic_order": "none"}, "notes_on_the_results": {"notes": ["The conductivity would be 4% higher without four-phonon scattering, and unchanged in the relaxation-time approximation.", "Our own correction for the longest sound waves, which phono3py's mesh samples poorly, gives 14% of the conductivity.", "Tunnelling isn't calculated again for the mean values without four-phonon scattering, with one isotope of each element and in grains, but is held at 0.38 W/(m K).", "By the fitted force constants, the lowest optical mode at Γ is 128 cm⁻¹, with 97% of its kinetic energy on Ca; and the lowest mode of the waves that double the cell, at L, is 97 cm⁻¹, moving the atoms mostly across the wavevector, with 44% of its kinetic energy on Ca, 37% on Sn and 19% on O (16% on O2).", "A separate calculation of its harmonic spectrum, by frozen waves, found no imaginary mode at its own wavevectors."]}, "run_times": {"this_property": ["Drawing of randomly displaced supercells: 1 s on 4 vCPUs (AMD EPYC).", "r²SCAN single point, 34 runs: from 13 s (45 atoms, 4 k-points) to 23 s (60 atoms, 4 k-points) on 4 vCPUs (AMD EPYC), summing to 9.9 min.", "r²SCAN single point, 12 runs: from 10 s (75 atoms, 4 k-points) to 18 s (75 atoms, 2×2×2 k-mesh) on 16 vCPUs (AMD EPYC), summing to 2.6 min.", "r²SCAN DFPT permittivity and Born charges with their ground state (15 atoms, 4×4×4 k-mesh, further k-points of its own for the field's response): 12 s on 16 vCPUs (AMD EPYC).", "phono3py and FourPhonon, phonon Boltzmann transport with three-phonon scattering and randomly sampled four-phonon processes, after a fit of force constants to given forces (15 atoms, 729 three-phonon q-points): 86 s on 16 vCPUs (AMD EPYC).", "Together these used 1.8 vCPU-hours."]}}